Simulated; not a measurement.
{"fragment": "HfHNCl", "formula": "HfHNCl", "face": "HfN(100)", "about": "Part of a network of reactions for the thermal atomic layer deposition of HfN on itself. The slab was cut from the crystal at rev-vdW-DF2's lattice (a = 4.529 Å), and is 6.9 Å thick, with its lowest 50% of atoms held and Hf and N outermost. In rev-vdW-DF2 it had the lowest surface energy of 6 endings with the film's own formula, of 6 low-index faces that aren't polar, each in its smallest cell. In rev-vdW-DF2's tests of this slab with Cl, CO and an adatom, a finer k-mesh than the energies' moved an energy of adsorption by up to 0.02 eV (1.1%), a wider cell (where the site was the same) by 0.01 eV (0.6%), and more held layers by 0.07 eV (3.0%), where the percentages are of those energies' mean size. Its low work function can bring the program's warning of density in the vacuum, but 7.5 Å more vacuum moved the energies of NH₃, NH₂ and Br by at most 0.001 eV (0.1% of their binding). Vibrations are taken on a rigid slab, so by the reduced mass the stretch of a bond to one of its N, other than H's, can be a quarter or more too low.", "method": "Plane-wave PAW DFT. rev-vdW-DF2 made the structures and vibrations, from starts that learned potentials proposed, and r²SCAN+rVV10, optB88-vdW and RPBE are single points on those structures. optB88-vdW is close kin to rev-vdW-DF2, so their agreement shows little, and RPBE has no dispersion, so it binds large fragments too weakly. A star marks what is adsorbed. Each fragment is alone in its cell on a clean face, where a film that grows is crowded and rough. Energies are electronic, with no zero-point energy unless they say so. The slab is Hf40N40, with its lowest 40 atoms held, in a cell of 1.03 nm² by 25 Å, with a dipole correction. Its k-mesh is 2×2 shifted for structures and 3×3 for energies, which are extrapolated from a Gaussian smearing of 0.2 eV. Each energy had a search for lower electronic states. rev-vdW-DF2's also tested for a magnet, and the other methods have spin only where it found one. Free molecules and solids were relaxed in rev-vdW-DF2 too, in cells and meshes of their own, and each method has one cutoff for them and the slab. Atoms count as bonded within 1.22 times the sum of their covalent radii plus 0.1 Å, and hollows of different stacking aren't told apart. Wavenumbers are with the slab held still, so by the reduced mass the stretch of a bond to one of its atoms is too low, by up to about half where that atom is much the lighter.", "search": "The learned potential PET-MAD relaxed 112 starts, which were made by docking it at random sites. It then tried 64 changes to the lowest. Another learned potential relaxed 144 more starts. DFT relaxed 2 of the proposed structures.", "known_errors": ["Against 9 binding energies of H, O and small molecules on Ru, Rh and Ir, derived from measurements, the mean absolute error was 0.33 eV (29% of the mean size) in rev-vdW-DF2, 0.49 (43%) in r²SCAN+rVV10, 0.33 (29%) in optB88-vdW and 0.29 (25%) in RPBE. In rev-vdW-DF2, all of them were too strong. RPBE's error is mostly that of NH₃ and two alkanes, which it binds too weakly or not at all. In rev-vdW-DF2, 7 differences between them of over 0.2 eV (0.61 on average) were 25% off, and 100% had the right sign. So rev-vdW-DF2 missed our pass mark (0.2 eV and 25%, with differences under 50% off and 85% right in sign). Trends between faces are barely tested. No measured case had a halogen, a precursor or a large ligand, or was on Mo or a compound.", "In all 26 whole reactions that were checked against tabulated enthalpies (of metal halides, carbonyls and RuO₄), all four methods put the way from the gaseous precursor to the film too far uphill, by a mean 1.6 to 1.9 eV a molecule (47% to 57% of the mean size). Their spread doesn't show this error, and how it's shared among the steps is unknown.", "A random 75 early fragments were searched again, about three times as hard and from another seed. In rev-vdW-DF2 that found a state over 0.1 eV lower (3% of a mean formation energy) in 6 of them, by at most 0.8 eV. The larger ones among them had had about 50 to 65 starts on PET-MAD, where later ones have 112."], "first_starts_that_became_something_else_on_PET-MAD": {"Hf(NH)Cl*": 2}, "formation_energy_eV": {"reaction": "Hf(solid) + HCl(g) + NH3(g) → HfHNCl* + 1.5 H2(g)", "rev-vdW-DF2": -3.53, "r²SCAN+rVV10": -4.0, "optB88-vdW": -3.9, "RPBE": -2.69, "range": "1.31 eV, 37% of their mean size (0.47 eV without RPBE)", "signs": "agree"}, "in_rev-vdW-DF2": {"bonded": "Hf to 4 Hf and 1 N; Cl to 1 Hf; H to 1 Hf; N to 1 Hf", "bonds_to_the_slab_Å": {"Hf1–N(s)": [2.11], "Hf1–Hf(s)": [2.98, 3.16, 3.26, 3.39], "Cl2–Hf(s)": [2.69], "H3–Hf(s)": [2.07], "N4–Hf(s)": [2.01]}, "own_bonds_Å": {"Hf1–Cl2": 2.53, "Hf1–H3": 1.98, "Hf1–N4": 1.86}, "bader_charge_e": -0.92, "bader_charges_e": {"Hf1": 1.82, "Cl2": -0.73, "H3": -0.62, "N4": -1.38}, "work_function_eV": {"clean": 2.87, "with_it": 3.42}, "d_band_centre_of_the_bonded_atoms_when_clean_eV": 1.44, "largest_move_of_a_slab_atom_Å": 0.31, "wavenumbers_cm-1": "74 83 102 161 169 224 264 572 588 763 1030 1333", "structure_Å": "Hf1 0.00 0.00 2.16; Cl2 2.38 -0.70 2.63; H3 -1.61 1.15 2.01; N4 -0.86 -1.65 2.13; Hf(s) -0.94 -1.99 0.15; Hf(s) 1.17 2.22 -0.12; Hf(s) -1.96 1.17 -0.03; Hf(s) 2.22 -0.91 -0.04; N(s) 0.12 0.11 0.06"}, "run_times": ["a search for a fragment's poses with the learned potential PET-MAD (84 atoms): 508 s on 16 vCPUs (Intel Xeon).", "relaxations with a learned potential, and not DFT (84 atoms): 20 s on one shared H100.", "rev-vdW-DF2 relaxation of a slab, 3 runs (80 to 84 atoms): 41 to 390 s each on 16 vCPUs (AMD EPYC, Intel Xeon).", "rev-vdW-DF2 single point on a slab, with a search for lower electronic states, 3 runs (80 to 84 atoms): 50 to 800 s each on 16 vCPUs (AMD EPYC, Intel Xeon).", "r²SCAN+rVV10 single point on a slab, with a search for lower electronic states, 2 runs (80 to 84 atoms): 185 to 232 s each on 16 vCPUs (AMD EPYC).", "optB88-vdW single point on a slab, with a search for lower electronic states, 2 runs (80 to 84 atoms): 68 to 75 s each on 16 vCPUs (AMD EPYC).", "RPBE single point on a slab, with a search for lower electronic states, 2 runs (80 to 84 atoms): 60 to 83 s each on 16 vCPUs (AMD EPYC).", "rev-vdW-DF2 force constants of an adsorbate by finite differences in the DFT code (84 atoms): 572 s on 16 vCPUs (AMD EPYC)."]}